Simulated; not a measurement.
{"fragment": "CH3CH2CH2", "formula": "C3H7", "face": "NiSi(010)", "about": "Part of a network of reactions for the thermal atomic layer deposition of NiSi on itself. The slab was cut from the crystal at rev-vdW-DF2's lattice (a = 5.156, b = 3.364, c = 5.600 Å), and is 6.7 Å thick, with its lowest 40% of atoms held and Ni and Si outermost. In rev-vdW-DF2 its surface energy is 16% above that of the lowest face that was tried, (111), at chemical potentials midway between those of the film's equilibria with its two neighbouring solids. In rev-vdW-DF2's tests of this slab with Cl, CO and an adatom, a finer k-mesh than the energies' moved an energy of adsorption by up to 0.01 eV (0.9%), a wider cell (where the site was the same) by 0.05 eV (3.9%), and more held layers by 0.03 eV (2.3%), where the percentages are of those energies' mean size. Large adsorbates in the wide cell also shift the top atoms sideways, by up to 0.5 Å, which those tests don't cover. ", "method": "Plane-wave PAW DFT. rev-vdW-DF2 made the structures and vibrations, from starts that learned potentials proposed, and r²SCAN+rVV10, optB88-vdW and RPBE are single points on those structures. optB88-vdW is close kin to rev-vdW-DF2, so their agreement shows little, and RPBE has no dispersion, so it binds large fragments too weakly. A star marks what is adsorbed. Each fragment is alone in its cell on a clean face, where a film that grows is crowded and rough. Energies are electronic, with no zero-point energy unless they say so. The slab is Ni40Si40, with its lowest 32 atoms held, in a cell of 1.16 nm² by 25 Å, with a dipole correction. Its k-mesh is 2×2 shifted for structures and 3×3 shifted for energies, which are extrapolated from a Gaussian smearing of 0.2 eV. Each energy had a search for lower electronic states. rev-vdW-DF2's also tested for a magnet, and the other methods have spin only where it found one. Free molecules and solids were relaxed in rev-vdW-DF2 too, in cells and meshes of their own, and each method has one cutoff for them and the slab. Atoms count as bonded within 1.22 times the sum of their covalent radii plus 0.1 Å, and hollows of different stacking aren't told apart. Wavenumbers are with the slab held still, so by the reduced mass the stretch of a bond to one of its atoms is too low, by up to about half where that atom is much the lighter.", "search": "The learned potential PET-MAD relaxed 112 starts, which were made by docking it at random sites. It then tried 64 changes to the lowest. Another learned potential relaxed 144 more starts. DFT relaxed 5 of the proposed structures.", "known_errors": ["Against 9 binding energies of H, O and small molecules on Ru, Rh and Ir, derived from measurements, the mean absolute error was 0.33 eV (29% of the mean size) in rev-vdW-DF2, 0.49 (43%) in r²SCAN+rVV10, 0.33 (29%) in optB88-vdW and 0.29 (25%) in RPBE. In rev-vdW-DF2, all of them were too strong. RPBE's error is mostly that of NH₃ and two alkanes, which it binds too weakly or not at all. In rev-vdW-DF2, 7 differences between them of over 0.2 eV (0.61 on average) were 25% off, and 100% had the right sign. So rev-vdW-DF2 missed our pass mark (0.2 eV and 25%, with differences under 50% off and 85% right in sign). Trends between faces are barely tested. No measured case had a halogen, a precursor or a large ligand, or was on Mo or a compound.", "A random 75 early fragments were searched again, about three times as hard and from another seed. In rev-vdW-DF2 that found a state over 0.1 eV lower (3% of a mean formation energy) in 6 of them, by at most 0.8 eV. The larger ones among them had had about 50 to 65 starts on PET-MAD, where later ones have 112."], "formation_energy_eV": {"reaction": "3 CH4(g) → CH3CH2CH2* + 2.5 H2(g)", "rev-vdW-DF2": 0.91, "r²SCAN+rVV10": 0.92, "optB88-vdW": 0.87, "RPBE": 1.92, "range": "1.05 eV, 91% of their mean size (0.05 eV without RPBE)", "signs": "agree"}, "in_rev-vdW-DF2": {"bonded": "C to 1 Si", "bonds_to_the_slab_Å": {"C1–Si(s)": [1.92]}, "own_bonds_Å": {"C1–C4": 1.53, "C4–C7": 1.52}, "bader_charge_e": -0.62, "bader_charges_e": {"C1": -0.65, "C4": 0.06, "C7": 0.02}, "work_function_eV": {"clean": 5.01, "with_it": 4.63}, "largest_move_of_a_slab_atom_Å": 0.13, "poses_and_their_eV_above_it_on_the_structures_mesh": [["C to 1 Si", 0.0], ["C to 1 Si", 0.02], ["C to 1 Si", 0.05]], "structure_Å": "C1 0.00 0.00 1.91; H2 -1.00 0.45 2.02; H3 -0.13 -1.09 2.02; C4 0.97 0.52 2.98; H5 0.58 0.23 3.97; H6 1.94 0.01 2.86; C7 1.17 2.03 2.94; H8 0.22 2.58 3.00; H9 1.66 2.35 1.98; H10 1.83 2.38 3.74; Si(s) 0.61 0.29 0.11"}, "run_times": ["a search for a fragment's poses with the learned potential PET-MAD (90 atoms): 494 s on 16 vCPUs (AMD EPYC).", "relaxations with a learned potential, and not DFT (90 atoms): 21 s on one shared H100.", "rev-vdW-DF2 relaxation of a slab, 6 runs (80 to 90 atoms): 40 to 314 s each on 16 vCPUs (AMD EPYC, Intel Xeon).", "rev-vdW-DF2 single point on a slab, with a search for lower electronic states, 3 runs (80 to 90 atoms): 38 to 545 s each on 16 vCPUs (Intel Xeon).", "r²SCAN+rVV10 single point on a slab, with a search for lower electronic states, 2 runs (80 to 90 atoms): 235 to 477 s each on 16 vCPUs (AMD EPYC, Intel Xeon).", "optB88-vdW single point on a slab, with a search for lower electronic states, 2 runs (80 to 90 atoms): 35 to 488 s each on 16 vCPUs (AMD EPYC, Intel Xeon).", "RPBE single point on a slab, with a search for lower electronic states, 2 runs (80 to 90 atoms): 28 to 46 s each on 16 vCPUs (AMD EPYC).", "rev-vdW-DF2 force constants of an adsorbate by finite differences in the DFT code, 2 runs (90 atoms): 660 to 870 s each on 16 vCPUs (Intel Xeon)."]}